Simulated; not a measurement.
{"formula": "CaPtO3", "space_group": "Cmcm", "property": "electronic permittivity and Born charges", "method": {"name": "HSE06 perturbation theory, with the ions held, on the structure from r²SCAN", "program": "dft", "known_error": "In our tests of HSE06 on 19 crystals without moments, the electronic permittivity was typically 2% from the measured one, and at worst 35% too low."}, "notes": ["The indices and the reflectance, at normal incidence, hold well below the gap and above the vibrations, and the polarisability is by Clausius and Mossotti's relation. A single permittivity is a mean over directions, and the single index and the reflectance follow from the mean electronic permittivity. The principal indices are listed lowest first, and the birefringence is their spread.", "Tensors have x along a and y in the plane of a and b, and a Born tensor is that of the atom at its site's listed position, with a row for each direction of the field. An element's sites are numbered in the structure's order.", "The structure's stability wasn't tested in HSE06.", "The values leave out spin–orbit coupling.", "The remaining notes are on the crystal's structure and ground state.", "The measured crystal that matches it was made under high pressure, and may be only metastable at normal pressure.", "In our tests on compounds of Rh, Ir, Pd, Pt or Au with oxygen or a halogen, the gap in r²SCAN was typically 30 to 50% narrower than HSE06's, which may itself be too wide."], "structure": {"cell": {"a": 3.142, "b": 9.892, "c": 7.35}, "sites": [["Ca", "4c", 0, 0.2496, 0.25], ["Pt", "4a", 0, 0, 0], ["O", "4c", 0, 0.9168, 0.25], ["O", "8f", 0, 0.372, 0.5473]], "relaxed_in": "r²SCAN", "starting_structure": "a measured one from the Crystallography Open Database"}, "values": {"electronic_permittivity": 5.68, "refractive_index": 2.38, "principal_refractive_indices": [2.104, 2.441, 2.58], "birefringence": 0.477, "reflectance_below_the_gap": 0.167, "electronic_polarisability_Å3_per_formula_unit": 8.31, "electronic_permittivity_tensor": [[6.66, 0, 0], [0, 4.43, 0], [0, 0, 5.96]], "born_charges_e": [{"site": "Ca", "mean": 2.69, "tensor": [[2.41, 0, 0], [0, 3.32, 0], [0, 0, 2.34]]}, {"site": "Pt", "mean": 3.16, "tensor": [[4.93, 0, 0], [0, 1.36, -0.55], [0, -1.56, 3.2]]}, {"site": "O1", "mean": -1.88, "tensor": [[-1.02, 0, 0], [0, -1.19, 0], [0, 0, -3.43]]}, {"site": "O2", "mean": -1.99, "tensor": [[-3.16, 0, 0], [0, -1.74, 0.31], [0, 0.3, -1.06]]}]}, "ground_state": {"method": "r²SCAN", "program": "dft", "energy_above_hull_meV_per_atom": 0, "magnetic_order": "none"}, "run_times": {"this_property": ["HSE06 single point (10 atoms, 48 k-points): 8 s on 16 vCPUs (AMD EPYC).", "HSE06 DFPT permittivity and Born charges with their ground state, 2 runs (10 atoms): 5.0 min (48 k-points) and 6.7 min (144 k-points) on 16 vCPUs (AMD EPYC).", "Together these used 3.2 vCPU-hours."]}}